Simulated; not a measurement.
{"formula": "SrCu5", "space_group": "F-43m", "property": "orbital make-up of the electronic states", "method": {"name": "r²SCAN, with Löwdin's projections of the states", "program": "our DFT code", "known_error": "In our tests on 61 crystals, our DFT code and VASP agreed within 0.05 eV on a centre and 1 point on a share nine times in ten, but another choice of orbitals often changes a share by 10 to 60% of itself, and typically moves a centre by 0.1 eV, or by 0.3 for an early metal's d and 0.7 for a metal's p."}, "notes": ["Our DFT code projects the states on free atoms' orbitals, made orthogonal by Löwdin's method, and our own script averages over energy, so counts and shares are approximate.", "A shell's centre is the mean energy of the middle 80% of its filled states, over all its element's atoms, and its marks are the means around their 10% and 90% points. Its count includes its share of the bonds, so a formally empty shell has one too.", "Energies are from the Fermi level, and states are counted down to −12 eV. A shell may have gaps between its marks, so its centre is a mean and needn't be a level. Weight in a distant band can pull a mark far out, and the centre too.", "Densities of states are of both spins, and are converged to about 5%, except beside narrow peaks and in dips. Those at the Fermi level are averaged over about 0.1 eV, so beside a steep edge they take in its tail.", "The empty d shell of Sr is projected on for the shares, and not for the counts.", "The d shell of Sr is wide enough to take in part of the neighbours' states, so its weight at the Fermi level can be too high."], "caution": "Some of these results are doubtful; see the notes after them.", "structure": {"cell": {"a": 7.155}, "sites": [["Sr", "4a", 0, 0, 0], ["Cu", "4c", 0.25, 0.25, 0.25], ["Cu", "16e", 0.623, 0.623, 0.623]], "relaxed_in": "r²SCAN", "starting_structure": "a guess, made by putting other elements into a known structure and scaling its cell"}, "values": {"filled_shells": {"Cu 3d": {"electrons_per_atom": 9.8, "centre_eV": -3.04, "lower_mark_eV": -4.2, "upper_mark_eV": -2.1}}, "states_at_the_fermi_level_per_eV_per_atom": 0.53, "mean_states_per_eV_per_atom_in_ranges_from_the_fermi_level": {"−1.5 to 0 eV": 0.26, "−0.3 to 0 eV": 0.32, "0 to 0.3 eV": 0.68, "0 to 1.5 eV": 0.33}, "shares_at_the_fermi_level_percent": {"Sr 4d": 33, "Cu 3d": 18, "the rest": 49}, "states_at_the_fermi_level_per_eV_per_atom_of_its_element": {"Sr 4d": 1.04, "Cu 3d": 0.11}}, "ground_state": {"method": "r²SCAN", "program": "our DFT code", "energy_above_hull_meV_per_atom": 140, "magnetic_order": "none"}, "notes_on_the_results": {"notes": ["Within 1.5 eV of the Fermi level the density of states, per eV and atom and averaged over about 0.1 eV, is highest (0.70) at +0.15 eV. It stays above half of that from −0.13 to +0.42 eV. Within 1.5 eV of the Fermi level it is lowest (0.040) at the upper end of that range.", "The rest of the states lies in shells that aren't named, such as most elements' outer s, or in no orbital, as between the atoms. At the Fermi level it is so large that the named shells are a poor description. Most metals' empty p shells aren't projected on, so their neighbours' counts and shares take in part of that weight.", "The remaining notes are on the crystal's structure and ground state.", "Another structure of this formula, a measured one (COD 1524108) in space group P6/mmm, lies 139 meV per atom below the crystal."]}, "run_times": {"this_property": ["Our DFT code, r²SCAN single point with density of states, 2 runs (6 atoms, 9×9×9 k-mesh, 16×16×16 k-mesh for the density of states): 54 to 55 s each on 4 vCPUs (Intel Xeon).", "Of these, the runs added for the analysis of the shells (methods run: r²SCAN) used 3.7 vCPU-minutes.", "Of these, the runs added for the analysis of the Fermi level (methods run: r²SCAN) used 3.6 vCPU-minutes.", "A calculation may also rest on runs that weren't added for it."]}}